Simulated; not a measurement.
{"film": "Ir", "face": "Ir(111)", "precursor": "Ir(MeCp)(cod)", "co_reactants": ["O2", "NH3"], "abbreviations": {"MeCpH": "1-methylcyclopentadiene, C6H8", "MeCp": "methylcyclopentadienyl, C6H7", "cod": "1,5-cyclooctadiene, C8H12"}, "about": "A calculated cycle of thermal atomic layer deposition (ALD), in growth on one face of the film itself, so it says nothing of nucleation on another material. Its values are calculated, and use a measurement only where they say so. The precursor and the process may never have been tried, and volatility wasn't calculated. * marks an adsorbed species, (g) a gas and (s) a solid. Formulas show which atoms are joined, and no multiple bonds.", "caveat": "In rev-vdW-DF2's tests of this slab with Cl, CO and an adatom, a finer k-mesh than the energies' moved an energy of adsorption by up to 0.02 eV (1.0%), a wider cell (where the site was the same) by 0.05 eV (2.3%), and more held layers by 0.06 eV (2.9%), where the percentages are of those energies' mean size.", "series": ["Thermal ALD on Ir(111) with O2 and then NH3, in which the metal's precursor changes", "Thermal ALD on Ir(111) from Ir(MeCp)(cod), in which the co-reactant changes", "Thermal ALD from Ir(MeCp)(cod) and O2 and then NH3, in which the film or its face changes"], "conditions": "Ir(MeCp)(cod) at 10 Pa for 2 s, then O2 at 100 Pa for 10 s, then NH3 at 100 Pa for 10 s, each followed by 5 s in vacuum.", "method": {"slab": "The slab was cut from the crystal at rev-vdW-DF2's lattice (a = 3.859 Å), and is 11.1 Å thick, with its lowest 67% of atoms held.", "dft": "Plane-wave PAW DFT in our DFT code. Each adsorbed fragment and each step was calculated alone on a slab about 11 to 14 Å wide. Learned potentials proposed poses and paths, and rev-vdW-DF2 gave the structures and the adsorbates' harmonic vibrations. r²SCAN+rVV10, optB88-vdW and RPBE are single points on those. optB88-vdW is close kin to rev-vdW-DF2, so their agreement shows little. RPBE has no dispersion, and can leave a molecule unbound on those structures, which acts as a false barrier to its landing, so its kinetics means little for bulky precursors.", "network": "The steps were listed by rule: the loss of each ligand, the scissions of small fragments, chosen transfers of H and of ligands, and the ways to volatile products. A step outside that list may be faster. A metal complex or silane that any of our cycles doses is taken only in the pose in which it lands, even where a step makes it on the face. Some have a form that is lower by 0.2 to about 2 eV, so such a step can be far too slow. A larger ligand breaks down only by the one or two routes that a rough search with the learned potential PET-MAD found easiest, and takes H in one order. That choice matters: for one Ru precursor, adding other cycles' carbon fragments cut the growth 7 to 600 times, and the precursor's own deposition thousands of times.", "rates": "Harmonic transition-state theory, on the adsorbates' own modes less a saddle's lowest, with those under 50 cm⁻¹ raised to that, and ideal gases with their full entropy. There's no tunnelling, and equivalent paths count once. Diffusion and a molecule's landing in its adsorbed state are assumed to have no barrier. An atom joins or leaves a solid, with no barrier, as a bare adatom. On a flat face a lone one usually lies well above the solid, so the last ligand may leave more easily at a real step or island. A metal atom can also do so with one of the face's O, as at a kink, and in a further run with one halogen. Either can give etching, which may or may not be real. Where DFT's layers of a compound film's own elements, or of Al or Zn, gather into islands, atoms also pass straight between those and the solids, which can speed etching as well as growth, though a step's values are a lone adatom's. Other atoms first have to leave theirs.", "simulation": "Our own mean-field rate equations, with 15 sites a nm² and nothing fitted to measurements, ran from the clean face for up to 100 cycles. Residues can go on building up for thousands, so even a growth that isn't marked as still changing may later fall, or stop. By-products never return, one with a metal, Si or B but no C or H leaves no faster than its vapour pressure in that functional allows (where it isn't also a reactant, and the calculated solids and 100 Pa of O2 can make it up; RPBE's is often many powers of ten above the others', and can give false etching), and the face keeps its structure. In a cycle, residues stay on top and block the face, and a solid that their chemical potentials favour is only noted. The precursor was also run by itself, on the steps that all its cycles on this face share, and once more with its metal's carbides, nitrides, oxides and phosphides free to grow and one atomic layer of the film within reach. Any carbon of its own can also become graphite, with no barrier, in a third such run, and in no other. In those three its own O, and its N except on a nitride, are crowded as its other fragments are. No other solid has a surface of its own, so the model can miss the growth of an oxide that ends a real window. The cycles ended sooner only where they repeated exactly, or were very slow to integrate. Any others are marked as still changing if their deposit varied by over 5% plus 0.005 atoms a nm² in the last 30, unless they swing. A swing's mean can depend on the time steps. Bare foreign adatoms that are under 1e-20 a site name no solid, unless the face also holds islands of them, or bare carbon chains.", "crowding": "A fragment's binding weakens as in DFT's layers of it, or of one with the same two or more atoms other than H, and steeply beyond the densest, which a small cell can make too sharp for a large ligand. Any other, and NH3, is raised by the layer's spreading pressure times its van der Waals footprint, and if it's volatile by at most its binding. Any attraction in DFT's layers is left out, unless single atoms gather into islands. A gas with a calculated vapour pressure counts as volatile above 1e-4 Pa, a sharp switch that can itself start or stop the growth. Only this cycle's own layers lend their curves, so another cycle on this face may crowd the same fragment differently. A molecule that may lie on top of the layer takes almost no room, so one that evaporates slowly can pile up past a layer. A metal complex's saddle is raised as its reactants are, and any other by the mean of its two sides. There are no hydrogen bonds between unlike species, so NH3 and H2O are hindered too much. In 5678 of our rev-vdW-DF2 calculations of a fragment or a saddle in a layer of another, made after this rule was chosen, the mean rise was 0.52 eV, and 0.80 eV by this rule, whose mean error was 0.50 eV (77% of the rises' mean size). 40% of those layers were of O, CO, Cl or F, and 75% on pure metals. A full layer can jam, since a step's products need their whole size in it, which can give a false lack of growth. Growth can be very sensitive to those sizes: making one residue 7% smaller cut one cycle's a hundredfold, and giving fragments that differ only in H their own sizes, in place of one, moved some onsets by over 200 K, in several functionals alike. The model also assumes that H crowds only H, that bare metal atoms crowd only each other, that a co-reactant's own O, N, halogen, Si, B, Al or Zn species crowd only each other (but for O beside a halide or oxide precursor), and that all the rest crowd each other. In DFT's layers those groups do crowd each other. The assumption stands in for a real layer's defects and for reactions on top of it, so the groups' amounts can add up to more than a real face holds. One further run has a single group. Where a layer was calculated in two cells, and its lone fragment binds more strongly in the wider one than in the narrower, that gain counts as part of the crowding here, also for the fragments that take its curve, and so isn't in the printed steps."}, "checks_against_measurements": ["This model missed our pass mark against published processes (70% of each outcome right, and temperatures within 50 K, better than guessing their median and 75% in order). So did an earlier version, whose cases guided its changes. It ran at its own doses, on flat faces, and is fitted to no case, but wasn't built blind to any. Growth counted, self-limited or not, at any temperature that the paper tried, unless one foreign solid stayed favoured. The figures are rev-vdW-DF2's. Its new cases are too few for a pass. Of 6 processes that grew the metal, it grew it in 3, but all of those are just old cases with one more dose. In 6 that grew an oxide or a nitride, it grew no metal, but nothing else either. For 7 precursors, its temperatures of decomposition were a mean 219 K from the published ones (42% of the absolute temperature; +162 K with its sign), or 120 K (23%; +40 K) if their carbon can become graphite, against 85 K for guessing their median. Many of the published ones are only upper bounds, and one is disputed. On the old cases, which are no test of the changes, it grew the metal in 19 of the 24 that did (RPBE in 4, and rev-vdW-DF2 in 2 if every adsorbate crowds every other), and wrongly in 3 of the 11 that didn't. It was off by 78 K (16%; +58 K) in 18 lowest reported temperatures of growth, against 47 K for guessing, and by 267 K (50%; +255 K) in 8 of decomposition, or 126 K (24%; +37 K) with graphite, against 86 K. Temperatures outside 50 to 650 °C count as those ends, and without graphite 9 of the 15 precursors didn't decompose below 650 °C. Most of the processes that grew the metal burn the ligands of Ru, Rh or Ir, and none confirms the model's growth from a chloride, or of a silicide or an aluminide.", "Against the tabulated enthalpies of 26 whole reactions of 12 precursors (halides, carbonyls and RuO₄), for each molecule of precursor, the mean absolute error was 1.57 eV (47% of the mean size) in rev-vdW-DF2, 1.59 (47%) in r²SCAN+rVV10, 1.94 (57%) in optB88-vdW and 1.76 (52%) in RPBE. Every one was too far uphill in every method, so the methods' spread doesn't show this error. VASP repeated three of them in all but RPBE, and was a further 0.05 to 0.36 eV uphill (2% to 13% of the error). In rev-vdW-DF2, 93 differences between them of over 0.3 eV (5.1 on average) were 15% off, and 95% had the right sign. So rev-vdW-DF2 missed our pass mark (0.5 eV and 15%). For 3 that burn two precursors' ligands, the mean absolute error was 5.53 eV (8.9% of the mean size) in rev-vdW-DF2, 4.46 (7.1%) in r²SCAN+rVV10, 5.67 (9.1%) in optB88-vdW and 4.88 (7.8%) in RPBE. So rev-vdW-DF2 missed our pass mark (the same).", "Against 15 barriers of small molecules on Ru, Rh, Ir and NiAl, derived from measurements (three are those of functionals that match molecular beams, one of them RPBE), the mean absolute error was 0.41 eV (46% of the mean size) in rev-vdW-DF2, 0.50 (55%) in r²SCAN+rVV10, 0.35 (39%) in optB88-vdW and 0.16 (18%) in RPBE. On average rev-vdW-DF2 put the 7 from the gas 0.56 eV (77%) too low, the 5 splittings on the surface 0.29 eV (31%) too low and the 3 recombinations 0.28 eV (22%) too high. In rev-vdW-DF2, 29 differences between them of over 0.2 eV (0.87 on average) were 58% off, and 86% had the right sign. So rev-vdW-DF2 missed our pass mark (0.2 eV and 25%, with differences under 50% off and 85% right in sign). RPBE met it. Trends between faces are barely tested. No measured case had a halogen, a precursor or a large ligand, or was on Mo or a silicide.", "Against 9 binding energies of H, O and small molecules on Ru, Rh and Ir, derived from measurements, the mean absolute error was 0.33 eV (29% of the mean size) in rev-vdW-DF2, 0.49 (43%) in r²SCAN+rVV10, 0.33 (29%) in optB88-vdW and 0.29 (25%) in RPBE. In rev-vdW-DF2, all of them were too strong. RPBE's error is mostly that of NH₃ and two alkanes, which it binds too weakly or not at all. In rev-vdW-DF2, 7 differences between them of over 0.2 eV (0.61 on average) were 25% off, and 100% had the right sign. So rev-vdW-DF2 missed our pass mark (0.2 eV and 25%, with differences under 50% off and 85% right in sign). Trends between faces are barely tested. No measured case had a halogen, a precursor or a large ligand, or was on Mo or a compound."], "this_network": {"fragments": 135, "steps": {"with a saddle": 230, "with no saddle on their lowest proposed path": 1, "with an estimated top": 7, "left out for want of a value": 1}, "layers": 18, "left_out": ["CH3CH* + O* → CH3C* + OH*"]}, "how_steps_are_given": "Each functional's list is the reaction energy and the barrier (electronic, in eV), and log10 of the rate constant per second at 200, 300 and 400 °C. All are for the bare face, and count from reactants that lie apart, so crowding changes them. A rate is the constant times each reactant's coverage, and a landing's is for one site at its dose's pressure. The bonds and the prefactor are rev-vdW-DF2's, and the prefactor goes with the electronic barrier at 300 °C. The lists of fastest steps rank only scissions, chosen transfers and desorption, and not additions or most other reverse steps, which may be faster.", "cycle": {"simulation": "rev-vdW-DF2's at 325 °C", "outcome": "self-limited growth", "its last cycle's balance for each Ir atom, to two figures, without traces but with side reactions, which an endless supply of gas can make huge": "1.1 Ir(MeCp)(cod)(g) + 21 O2(g) + 6.7 NH3(g) → Ir(s) + 0.087 IrO3(g) + 15 CO2(g) + 0.58 HCN(g) + 8.9 H2(g) + 2.2 N2(g) + 1.6 NO(g) + 11 H2O(g)", "route": "One closed route along that cycle's net flows, for one unit of Ir. Others run beside it, so its net reaction needn't be the balance. On balance this route takes up no NH3.", "net": {"reaction": "Ir(MeCp)(cod)(g) + 75/4 O2(g) → Ir(s) + 14 CO2(g) + 19/2 H2O(g)", "electronic energy, and free energy at 200, 300 and 400 °C with each gas at 1 bar, in eV": {"rev-vdW-DF2": [-77.97, -79.97, -80.48, -81.0], "r²SCAN+rVV10": [-77.2, -79.2, -79.71, -80.22], "optB88-vdW": [-78.01, -80.01, -80.52, -81.03], "RPBE": [-77.12, -79.12, -79.62, -80.14]}, "agreement": "The functionals agree on the sign at 300 °C, where they differ by up to 0.90 eV, or 1% of its mean size.", "by_other_methods": {"about": "Enthalpy at 298 K, partly from measurement. The gases and the solid's free atoms are in each method, in Gaussians, with rev-vdW-DF2's vibrations. The atoms condense by their elements' measured enthalpies of sublimation (CRC Handbook, 2000), and a compound forms from its elements in rev-vdW-DF2. It has no spin–orbit coupling, whose lowering of a heavy atom would put deposition further downhill. No rate or simulation uses it. Against the tabulated enthalpies of 12 reductions of gaseous halides and oxides by H₂, the mean absolute error was 0.46 eV (20% of the mean size) in ωB97M-V, 0.55 (23%) in ωB97M(2) and 0.35 (15%) in CCSD(T). So ωB97M-V missed our pass mark (0.5 eV and 15%). On the 26 reactions by which the slabs' methods were checked, the mean absolute error was 0.72 eV (21% of the mean size) in ωB97M-V, 0.85 (25%) in ωB97M(2) and 0.32 (9.4%) in CCSD(T). On the 3 that burn ligands, the mean absolute error was 1.68 eV (2.7% of the mean size) in ωB97M-V, 1.68 (2.7%) in ωB97M(2) and 0.32 (2.1%) in CCSD(T) (on the 1 that gave a value). No scored case had Rh or Ir.", "enthalpy_at_25_°C_eV": {"CCSD(T)": -82.17, "ωB97M-V": -80.86, "ωB97M(2)": -80.44}}}, "doses": [{"dose": "Ir(MeCp)(cod)", "sum": "Ir(MeCp)(cod)(g) → Ir(cyclo[CCH2CH2CHCHCH2CH2CH])(MeCp)* + H*", "steps": [{"step": "Ir(MeCp)(cod)(g) → Ir(MeCp)(cod)*", "rev-vdW-DF2": [-1.29, 0.0, 3.6, 3.6, 3.5], "r²SCAN+rVV10": [-1.65, 0.0, 3.6, 3.6, 3.5], "optB88-vdW": [-1.37, 0.0, 3.6, 3.6, 3.5], "RPBE": [0.44, 0.44, -6.0, -5.1, -4.5]}, {"step": "Ir(MeCp)(cod)* → Ir(cyclo[CCH2CH2CHCHCH2CH2CH])(MeCp)* + H*", "note": "Its lowest proposed path had no saddle. Any further barrier is the height of a pose on that path over the lowest one.", "rev-vdW-DF2": [-2.64, 10.0, 10.4, 10.7], "r²SCAN+rVV10": [-3.0, 0.13, 12.0, 12.0, 12.1], "optB88-vdW": [-2.48, 0.55, 7.5, 8.3, 8.9], "RPBE": [-1.18, 1.57, -3.4, -0.6, 1.3], "log10_prefactor": 13.1}]}, {"dose": "O2", "sum": "Ir(cyclo[CCH2CH2CHCHCH2CH2CH])(MeCp)* + 75/4 O2(g) + H* → Ir(s) + 14 CO2(g) + 19/2 H2O(g)", "steps": [{"step": "Ir(cyclo[CCH2CH2CHCHCH2CH2CH])(MeCp)* → Ir(MeCp)* + cyclo[CCH2CH2CHCHCH2CH2CH]*", "note": "Its top isn't a converged saddle, but is held where a learned potential's was.", "rev-vdW-DF2": [0.08, 1.78, -4.5, -1.2, 1.1], "r²SCAN+rVV10": [0.06, 1.84, -5.1, -1.7, 0.7], "optB88-vdW": [0.09, 1.72, -3.8, -0.7, 1.6], "RPBE": [-0.41, 1.53, -1.9, 0.9, 2.9], "log10_prefactor": 14.4}, {"step": "cyclo[CCH2CH2CHCHCH2CH2CH]* → cyclo[CCH2CH2CHCCH2CH2CH]* + H*", "rev-vdW-DF2": [-0.47, 0.14, 12.6, 12.7, 12.7], "r²SCAN+rVV10": [-0.57, 0.07, 13.0, 13.1, 13.1], "optB88-vdW": [-0.37, 0.25, 11.4, 11.7, 11.8], "RPBE": [-0.28, 0.3, 10.9, 11.2, 11.5], "bonds_at_the_saddle": "C–H 1.40 Å", "log10_prefactor": 13.9}, {"step": "cyclo[CCH2CH2CHCCH2CH2CH]* → cyclo[CCH2CH2CHCCHCH2CH]* + H*", "rev-vdW-DF2": [-0.38, 0.32, 10.5, 11.0, 11.3], "r²SCAN+rVV10": [-0.43, 0.3, 10.7, 11.1, 11.4], "optB88-vdW": [-0.33, 0.41, 9.6, 10.2, 10.7], "RPBE": [-0.3, 0.4, 9.7, 10.3, 10.7], "bonds_at_the_saddle": "C–H 1.51 Å", "log10_prefactor": 13.8}, {"step": "cyclo[CCH2CH2CHCCHCH2CH]* → cyclo[CCCH2CH2CCHCH2CH]* + H*", "rev-vdW-DF2": [-0.29, 0.32, 10.6, 11.1, 11.4], "r²SCAN+rVV10": [-0.42, 0.21, 11.7, 12.0, 12.2], "optB88-vdW": [-0.24, 0.41, 9.7, 10.3, 10.8], "RPBE": [-0.27, 0.36, 10.2, 10.8, 11.2], "bonds_at_the_saddle": "C–H 1.46 Å", "log10_prefactor": 13.9}, {"step": "cyclo[CCCH2CH2CCHCH2CH]* → cyclo[CCCH2CH2CCCH2CH]* + H*", "rev-vdW-DF2": [-0.07, 0.69, 6.9, 8.0, 8.8], "r²SCAN+rVV10": [-0.18, 0.62, 7.6, 8.6, 9.3], "optB88-vdW": [-0.02, 0.77, 6.0, 7.3, 8.2], "RPBE": [-0.04, 0.74, 6.3, 7.5, 8.4], "bonds_at_the_saddle": "C–H 1.39 Å", "log10_prefactor": 14.0}, {"step": "cyclo[CCCH2CH2CCCH2CH]* → CCH2CH2CCCH2CHC*", "rev-vdW-DF2": [-0.8, 1.03, 2.8, 4.6, 5.9], "r²SCAN+rVV10": [-0.93, 1.01, 2.9, 4.7, 6.0], "optB88-vdW": [-0.78, 2.3, 4.3, 5.6], "RPBE": [-0.93, 1.03, 2.8, 4.6, 5.9], "bonds_at_the_saddle": "C–C 1.93 Å", "log10_prefactor": 13.6}, {"step": "CCH2CH2CCCH2CHC* → CCH2CH2CCCHCHC* + H*", "rev-vdW-DF2": [0.07, 1.09, 3.6, 5.4, 6.6], "r²SCAN+rVV10": [0.11, 1.2, 2.4, 4.3, 5.7], "optB88-vdW": [0.02, 1.11, 3.4, 5.1, 6.4], "RPBE": [0.02, 1.12, 3.2, 5.0, 6.3], "bonds_at_the_saddle": "C–H 1.46 Å", "log10_prefactor": 14.9}, {"step": "CCH2CH2CCCHCHC* → CCH2CH2C* + CCHCHC*", "rev-vdW-DF2": [-0.35, 1.54, -2.4, 0.3, 2.3], "r²SCAN+rVV10": [-0.51, 1.61, -3.2, -0.3, 1.7], "optB88-vdW": [-0.17, 1.6, -3.1, -0.3, 1.8], "RPBE": [-0.23, 1.59, -3.0, -0.1, 1.9], "bonds_at_the_saddle": "C–C 1.94 Å", "log10_prefactor": 13.9}, {"step": "CCH2CH2C* → CCH2CHC* + H*", "rev-vdW-DF2": [0.28, 0.99, 3.7, 5.4, 6.5], "r²SCAN+rVV10": [0.16, 0.93, 4.4, 5.9, 6.9], "optB88-vdW": [0.35, 1.08, 2.8, 4.6, 5.9], "RPBE": [0.43, 1.15, 2.1, 4.0, 5.3], "bonds_at_the_saddle": "C–H 1.63 Å", "log10_prefactor": 14.1}, {"step": "CCH2CHC* → CCHCHC* + H*", "rev-vdW-DF2": [-0.14, 0.8, 5.8, 7.1, 8.0], "r²SCAN+rVV10": [-0.23, 0.75, 6.4, 7.6, 8.4], "optB88-vdW": [-0.08, 0.9, 4.8, 6.2, 7.3], "RPBE": [-0.02, 0.93, 4.5, 6.0, 7.0], "bonds_at_the_saddle": "C–H 1.47 Å", "log10_prefactor": 14.1}, {"step": "CCHCHC* → CHCHC* + C*", "times": "2", "rev-vdW-DF2": [0.53, 1.65, -3.9, -0.9, 1.2], "r²SCAN+rVV10": [0.42, 1.69, -4.3, -1.3, 0.9], "optB88-vdW": [0.54, 1.65, -4.0, -0.9, 1.2], "RPBE": [0.57, 1.69, -4.3, -1.2, 0.9], "bonds_at_the_saddle": "C–C 2.13 Å", "log10_prefactor": 13.6}, {"step": "O2(g) → O2*", "times": "75/4", "rev-vdW-DF2": [-1.59, 0.0, 5.2, 5.1, 5.1], "r²SCAN+rVV10": [-1.55, 0.0, 5.2, 5.1, 5.1], "optB88-vdW": [-1.61, 0.0, 5.2, 5.1, 5.1], "RPBE": [-0.87, 0.0, 5.2, 5.1, 5.1]}, {"step": "O2* → 2 O*", "times": "75/4", "rev-vdW-DF2": [-2.37, 0.13, 11.9, 12.1, 12.3], "r²SCAN+rVV10": [-2.57, 0.22, 10.9, 11.3, 11.6], "optB88-vdW": [-2.37, 0.1, 12.2, 12.4, 12.5], "RPBE": [-2.16, 0.13, 11.8, 12.1, 12.2], "bonds_at_the_saddle": "O–O 1.68 Å", "log10_prefactor": 13.2}, {"step": "Ir(MeCp)* + O* → IrO(MeCp)*", "rev-vdW-DF2": [0.25, 0.79, 4.4, 5.8, 6.8], "r²SCAN+rVV10": [0.32, 0.85, 3.6, 5.2, 6.3], "optB88-vdW": [0.33, 0.77, 4.6, 6.0, 7.0], "RPBE": [0.77, 0.82, 3.8, 5.2, 6.2], "bonds_at_the_saddle": "Ir–O 2.43 Å", "log10_prefactor": 12.7}, {"step": "IrO(MeCp)* → IrO* + (MeCp)*", "note": "Its top isn't a converged saddle, but is held where a learned potential's was.", "rev-vdW-DF2": [-0.58, 2.8, 4.9, 6.3], "r²SCAN+rVV10": [-0.64, 1.09, 2.6, 4.7, 6.1], "optB88-vdW": [-0.56, 0.94, 4.2, 6.0, 7.2], "RPBE": [-0.63, 0.61, 7.8, 9.0, 9.8], "log10_prefactor": 14.3}, {"step": "(MeCp)* → cyclo[C(CH2)CHCHCHCH]* + H*", "rev-vdW-DF2": [-0.49, 0.51, 9.1, 9.9, 10.4], "r²SCAN+rVV10": [-0.62, 0.43, 9.9, 10.5, 11.0], "optB88-vdW": [-0.43, 0.61, 8.0, 9.0, 9.6], "RPBE": [-0.32, 0.66, 7.5, 8.5, 9.3], "bonds_at_the_saddle": "C–H 1.38 Å", "log10_prefactor": 14.3}, {"step": "cyclo[C(CH2)CHCHCHCH]* → cyclo[C(CH)CHCHCHCH]* + H*", "rev-vdW-DF2": [0.59, 1.1, 2.6, 4.4, 5.7], "r²SCAN+rVV10": [0.54, 1.11, 2.6, 4.4, 5.7], "optB88-vdW": [0.68, 1.21, 1.4, 3.4, 4.9], "RPBE": [0.67, 1.19, 1.7, 3.7, 5.1], "bonds_at_the_saddle": "C–H 1.51 Å", "log10_prefactor": 14.1}, {"step": "cyclo[C(CH)CHCHCHCH]* → cyclo[C(C)CHCHCHCH]* + H*", "rev-vdW-DF2": [0.02, 0.63, 7.7, 8.7, 9.4], "r²SCAN+rVV10": [-0.04, 0.61, 8.0, 8.9, 9.6], "optB88-vdW": [0.08, 0.71, 6.9, 8.0, 8.8], "RPBE": [0.07, 0.69, 7.1, 8.2, 9.0], "bonds_at_the_saddle": "C–H 1.49 Å", "log10_prefactor": 14.3}, {"step": "cyclo[C(C)CHCHCHCH]* → cyclo[C(C)CCHCHCH]* + H*", "rev-vdW-DF2": [0.34, 0.98, 4.6, 6.3, 7.4], "r²SCAN+rVV10": [0.34, 1.02, 4.2, 5.9, 7.1], "optB88-vdW": [0.28, 0.96, 4.9, 6.5, 7.6], "RPBE": [0.17, 0.84, 6.1, 7.5, 8.5], "bonds_at_the_saddle": "C–H 1.47 Å", "log10_prefactor": 14.9}, {"step": "cyclo[C(C)CCHCHCH]* → CCHCHCHCC*", "rev-vdW-DF2": [-0.29, 0.95, 4.1, 5.8, 7.0], "r²SCAN+rVV10": [-0.3, 1.03, 3.2, 5.1, 6.4], "optB88-vdW": [-0.37, 0.93, 4.3, 6.0, 7.2], "RPBE": [-0.51, 0.8, 5.7, 7.1, 8.2], "bonds_at_the_saddle": "C–C 1.96 Å", "log10_prefactor": 14.2}, {"step": "CCHCHCHCC* → CCHCHCHC* + C*", "rev-vdW-DF2": [-0.56, 0.9, 4.0, 5.6, 6.7], "r²SCAN+rVV10": [-0.75, 0.92, 3.8, 5.4, 6.6], "optB88-vdW": [-0.4, 1.0, 3.0, 4.8, 6.0], "RPBE": [-0.23, 1.04, 2.5, 4.4, 5.7], "bonds_at_the_saddle": "C–C 1.92 Å", "log10_prefactor": 13.5}, {"step": "IrO* → Ir(s) + O*, as at a kink, with no saddle by assumption", "reaction_energy_eV": {"rev-vdW-DF2": -0.83, "r²SCAN+rVV10": -0.92, "optB88-vdW": -0.75, "RPBE": -0.41}}, {"step": "CCHCHCHC* + O* → CCHCH(O)CHC*", "rev-vdW-DF2": [0.71, 1.25, -1.2, 1.1, 2.8], "r²SCAN+rVV10": [0.72, 1.4, -2.8, -0.2, 1.6], "optB88-vdW": [0.77, 1.26, -1.2, 1.1, 2.7], "RPBE": [0.76, 1.26, -1.3, 1.0, 2.7], "bonds_at_the_saddle": "C–O 2.01 Å", "log10_prefactor": 12.1}, {"step": "CCHCH(O)CHC* → CCHCHO* + CHC*", "rev-vdW-DF2": [0.11, 0.87, 5.2, 6.7, 7.8], "r²SCAN+rVV10": [0.01, 0.9, 4.9, 6.5, 7.6], "optB88-vdW": [0.09, 0.84, 5.5, 7.0, 8.0], "RPBE": [-0.01, 0.87, 5.2, 6.8, 7.9], "bonds_at_the_saddle": "C–C 2.26 Å", "log10_prefactor": 14.4}, {"step": "CCHCHO* → CCHCO* + H*", "times": "3", "rev-vdW-DF2": [-0.08, 0.65, 7.9, 8.9, 9.6], "r²SCAN+rVV10": [-0.07, 0.68, 7.5, 8.5, 9.3], "optB88-vdW": [-0.04, 0.71, 7.1, 8.3, 9.1], "RPBE": [-0.16, 0.56, 8.8, 9.6, 10.2], "bonds_at_the_saddle": "C–H 1.46 Å", "log10_prefactor": 14.5}, {"step": "CCHCO* → CHC* + CO*", "times": "3", "rev-vdW-DF2": [-0.43, 0.69, 6.9, 8.1, 8.9], "r²SCAN+rVV10": [-0.61, 0.68, 7.0, 8.2, 9.0], "optB88-vdW": [-0.43, 0.67, 7.1, 8.3, 9.1], "RPBE": [-0.52, 0.69, 6.9, 8.2, 9.0], "bonds_at_the_saddle": "C–C 2.06 Å", "log10_prefactor": 14.2}, {"step": "CHCHC* + O* → CCHCHO*", "times": "2", "rev-vdW-DF2": [-0.27, 1.24, 0.0, 2.3, 3.9], "r²SCAN+rVV10": [-0.21, 1.4, -1.7, 0.9, 2.7], "optB88-vdW": [-0.34, 1.2, 0.5, 2.7, 4.2], "RPBE": [-0.44, 1.25, 0.0, 2.3, 3.9], "bonds_at_the_saddle": "C–O 2.19 Å", "log10_prefactor": 13.2}, {"step": "CHC* + O* → CHCO*", "times": "4", "rev-vdW-DF2": [-0.66, 1.32, -1.1, 1.3, 3.0], "r²SCAN+rVV10": [-0.48, 1.48, -2.9, -0.1, 1.8], "optB88-vdW": [-0.74, 1.29, -0.9, 1.5, 3.2], "RPBE": [-0.95, 1.3, -1.0, 1.5, 3.1], "bonds_at_the_saddle": "C–O 2.00 Å", "log10_prefactor": 12.9}, {"step": "CHCO* → CO* + CH*", "times": "4", "rev-vdW-DF2": [-1.31, 0.41, 9.4, 10.1, 10.6], "r²SCAN+rVV10": [-1.49, 0.37, 9.9, 10.5, 10.9], "optB88-vdW": [-1.3, 0.44, 9.2, 9.9, 10.4], "RPBE": [-1.37, 0.39, 9.6, 10.3, 10.8], "bonds_at_the_saddle": "C–C 1.66 Å", "log10_prefactor": 13.7}, {"step": "CH* → C* + H*", "times": "4", "rev-vdW-DF2": [0.47, 1.1, 2.6, 4.5, 5.8], "r²SCAN+rVV10": [0.37, 1.05, 3.2, 4.9, 6.2], "optB88-vdW": [0.5, 1.17, 1.9, 3.9, 5.3], "RPBE": [0.54, 1.17, 1.9, 3.9, 5.3], "bonds_at_the_saddle": "C–H 1.53 Å", "log10_prefactor": 14.2}, {"step": "C* + O* → CO*", "times": "7", "rev-vdW-DF2": [-1.25, 1.87, -6.5, -3.0, -0.6], "r²SCAN+rVV10": [-1.18, 2.06, -8.5, -4.7, -2.0], "optB88-vdW": [-1.36, 1.87, -6.5, -3.0, -0.6], "RPBE": [-1.66, 1.83, -6.0, -2.6, -0.3], "bonds_at_the_saddle": "C–O 1.82 Å", "log10_prefactor": 13.4}, {"step": "CO* + O* → CO2*", "times": "14", "rev-vdW-DF2": [0.8, 1.28, -0.9, 1.5, 3.2], "r²SCAN+rVV10": [0.99, 1.42, -2.3, 0.4, 2.2], "optB88-vdW": [0.75, 1.3, -1.0, 1.4, 3.0], "RPBE": [0.36, 1.35, -1.5, 1.0, 2.7], "bonds_at_the_saddle": "O–C 1.76 Å", "log10_prefactor": 12.8}, {"step": "CO2* → CO2(g)", "times": "14", "rev-vdW-DF2": [0.17, 0.17, 12.3, 12.5, 12.6], "r²SCAN+rVV10": [0.26, 0.26, 11.4, 11.7, 11.9], "optB88-vdW": [0.22, 0.22, 11.8, 12.0, 12.2], "RPBE": [-0.1, 0.0, 13.0, 13.1, 13.1], "log10_prefactor": 14.0}, {"step": "H* + O* → OH*", "times": "19", "rev-vdW-DF2": [0.26, 1.18, 1.0, 3.1, 4.6], "r²SCAN+rVV10": [0.29, 1.33, -0.6, 1.8, 3.5], "optB88-vdW": [0.25, 1.21, 0.7, 2.9, 4.4], "RPBE": [0.2, 1.17, 1.1, 3.2, 4.7], "bonds_at_the_saddle": "O–H 1.43 Å", "log10_prefactor": 13.5}, {"step": "2 OH* → H2O* + O*", "times": "19/2", "rev-vdW-DF2": [-0.49, 0.0, 13.0, 13.1, 13.1], "r²SCAN+rVV10": [-0.47, 0.0, 13.0, 13.1, 13.1], "optB88-vdW": [-0.48, 0.0, 13.0, 13.1, 13.1], "RPBE": [-0.58, 0.0, 13.0, 13.1, 13.1], "bonds_at_the_saddle": "O–H 1.23 Å, H–O 1.20 Å", "log10_prefactor": 13.1}, {"step": "H2O* → H2O(g)", "times": "19/2", "rev-vdW-DF2": [0.53, 0.53, 10.0, 10.8, 11.3], "r²SCAN+rVV10": [0.7, 0.7, 8.2, 9.3, 10.1], "optB88-vdW": [0.52, 0.52, 10.1, 10.9, 11.4], "RPBE": [0.08, 0.08, 13.0, 13.1, 13.1], "log10_prefactor": 15.5}]}]}, "competing_reactions": {"fastest_steps_of_each_reactant_and_ligand": {"Ir(MeCp)(cod)*": [{"step": "Ir(MeCp)(cod)* → Ir(cyclo[CCH2CH2CHCHCH2CH2CH])(MeCp)* + H*", "values": "as above"}, {"step": "Ir(MeCp)(cod)* → Ir(cyclo[C(CH2)CHCHCHCH])(cod)* + H*", "rev-vdW-DF2": [-2.85, 0.61, 6.8, 7.9, 8.7], "r²SCAN+rVV10": [-3.22, 0.57, 7.2, 8.2, 8.9], "optB88-vdW": [-2.68, 0.7, 5.8, 7.1, 8.0], "RPBE": [-1.47, 0.61, 6.7, 7.9, 8.6], "bonds_at_the_saddle": "C–H 1.43 Å", "log10_prefactor": 13.2}, {"step": "Ir(MeCp)(cod)* + O* → Ir(cod)* + cyclo[C(CH3)(O)CHCHCHCH]*", "note": "Its top isn't a converged saddle, but is held where a learned potential's was.", "rev-vdW-DF2": [-2.44, 0.48, 6.5, 7.4, 8.1], "r²SCAN+rVV10": [-2.66, 0.44, 7.0, 7.8, 8.4], "optB88-vdW": [-2.36, 0.45, 6.9, 7.8, 8.4], "RPBE": [-1.72, 1.32, -2.4, 0.1, 1.8], "log10_prefactor": 11.7}, {"step": "Ir(MeCp)(cod)* → Ir(MeCp)(cod)(g)", "rev-vdW-DF2": [1.29, 1.29, 4.1, 6.5, 8.2], "r²SCAN+rVV10": [1.65, 1.65, 0.3, 3.4, 5.6], "optB88-vdW": [1.37, 1.37, 3.3, 5.9, 7.6], "RPBE": [-0.44, 0.0, 13.0, 13.1, 13.1], "log10_prefactor": 17.9}], "O2*": [{"step": "O2* → 2 O*", "values": "as above"}, {"step": "O2* → O2(g)", "rev-vdW-DF2": [1.59, 1.59, 0.3, 3.2, 5.1], "r²SCAN+rVV10": [1.55, 1.55, 0.8, 3.6, 5.5], "optB88-vdW": [1.61, 1.61, 0.2, 3.0, 5.0], "RPBE": [0.87, 0.87, 8.0, 9.5, 10.5], "log10_prefactor": 17.2}], "NH3*": [{"step": "NH3* → NH3(g)", "rev-vdW-DF2": [1.3, 1.3, 2.8, 4.9, 6.5], "r²SCAN+rVV10": [1.48, 1.48, 0.9, 3.4, 5.2], "optB88-vdW": [1.28, 1.28, 3.1, 5.2, 6.7], "RPBE": [0.74, 0.74, 8.8, 9.9, 10.7], "log10_prefactor": 16.4}, {"step": "NH3* + O* → NH2* + OH*", "rev-vdW-DF2": [0.56, 1.03, 2.9, 4.5, 5.7], "r²SCAN+rVV10": [0.54, 1.13, 1.8, 3.6, 4.9], "optB88-vdW": [0.59, 1.02, 3.0, 4.6, 5.8], "RPBE": [0.64, 0.96, 3.6, 5.1, 6.2], "bonds_at_the_saddle": "N–H 1.41 Å, H–O 1.12 Å", "log10_prefactor": 13.6}, {"step": "NH3* + NH* → 2 NH2*", "rev-vdW-DF2": [0.52, 1.02, 2.5, 4.2, 5.4], "r²SCAN+rVV10": [0.5, 1.08, 2.0, 3.7, 5.0], "optB88-vdW": [0.53, 1.02, 2.5, 4.2, 5.4], "RPBE": [0.59, 1.04, 2.4, 4.1, 5.3], "bonds_at_the_saddle": "N–H 1.23 Å, H–N 1.35 Å", "log10_prefactor": 13.2}, {"step": "NH3* → NH2* + H*", "rev-vdW-DF2": [0.3, 1.32, 0.7, 2.7, 4.2], "r²SCAN+rVV10": [0.25, 1.41, -0.3, 2.0, 3.6], "optB88-vdW": [0.33, 1.33, 0.5, 2.6, 4.1], "RPBE": [0.44, 1.38, 0.0, 2.2, 3.8], "bonds_at_the_saddle": "N–H 1.66 Å", "log10_prefactor": 14.3}], "(MeCp)*": [{"step": "(MeCp)* → cyclo[C(CH2)CHCHCHCH]* + H*", "values": "as above"}, {"step": "(MeCp)* + O* → cyclo[C(CH2)CHCHCHCH]* + OH*", "rev-vdW-DF2": [-0.23, 1.1, 2.5, 4.3, 5.6], "r²SCAN+rVV10": [-0.33, 1.15, 2.0, 3.9, 5.2], "optB88-vdW": [-0.18, 1.11, 2.4, 4.3, 5.5], "RPBE": [-0.12, 1.13, 2.2, 4.0, 5.4], "bonds_at_the_saddle": "C–H 1.46 Å, H–O 1.13 Å", "log10_prefactor": 14.0}], "cod*": [{"step": "cod* → cyclo[CCH2CH2CHCHCH2CH2CH]* + H*", "rev-vdW-DF2": [-0.43, 0.13, 12.6, 12.6, 12.6], "r²SCAN+rVV10": [-0.46, 0.09, 13.0, 12.9, 12.9], "optB88-vdW": [-0.35, 0.25, 11.3, 11.5, 11.7], "RPBE": [-0.35, 0.22, 11.5, 11.8, 11.9], "bonds_at_the_saddle": "C–H 1.46 Å", "log10_prefactor": 13.7}, {"step": "cod* + O* → cyclo[CCH2CH2CHCHCH2CH2CH]* + OH*", "rev-vdW-DF2": [-0.17, 0.96, 4.2, 5.8, 6.9], "r²SCAN+rVV10": [-0.17, 1.04, 3.4, 5.1, 6.3], "optB88-vdW": [-0.1, 1.01, 3.7, 5.4, 6.5], "RPBE": [-0.15, 1.02, 3.6, 5.2, 6.4], "bonds_at_the_saddle": "C–H 1.33 Å, H–O 1.28 Å", "log10_prefactor": 14.2}, {"step": "cod* → cod(g)", "rev-vdW-DF2": [2.07, 2.07, -2.9, 0.9, 3.6], "r²SCAN+rVV10": [2.54, 2.54, -7.9, -3.2, 0.1], "optB88-vdW": [1.95, 1.95, -1.6, 2.0, 4.5], "RPBE": [-0.05, 0.0, 13.0, 13.1, 13.1], "log10_prefactor": 19.2}]}, "the_precursor_alone": {"about": "One dose and purge of the precursor on the clean face at 400 °C, in rev-vdW-DF2's simulation.", "gases_given_off_less_taken_up_per_nm2": {"H2(g)": 7.5, "Ir(MeCp)(cod)(g)": -1.3, "cyclo[C(CH2)CHCHCHCH](g)": 0.049}, "left_on_each_nm2": {"CCHCHC*": 2.9, "CCHCHCHC*": 1.3}, "one_of_its_routes": "Ir(MeCp)(cod)(g) → Ir(s) + CCHCHCHC* + 9/4 CCHCHC* + 23/4 H2(g)", "steps": [{"step": "Ir(MeCp)(cod)(g) → Ir(MeCp)(cod)*", "values": "as above"}, {"step": "Ir(MeCp)(cod)* → Ir(cyclo[CCH2CH2CHCHCH2CH2CH])(MeCp)* + H*", "values": "as above"}, {"step": "Ir(cyclo[CCH2CH2CHCHCH2CH2CH])(MeCp)* → Ir(MeCp)* + cyclo[CCH2CH2CHCHCH2CH2CH]*", "values": "as above"}, {"step": "cyclo[CCH2CH2CHCHCH2CH2CH]* → cyclo[CCH2CH2CHCCH2CH2CH]* + H*", "values": "as above"}, {"step": "cyclo[CCH2CH2CHCCH2CH2CH]* → cyclo[CCH2CH2CHCCHCH2CH]* + H*", "values": "as above"}, {"step": "cyclo[CCH2CH2CHCCHCH2CH]* → cyclo[CCCH2CH2CCHCH2CH]* + H*", "values": "as above"}, {"step": "cyclo[CCCH2CH2CCHCH2CH]* → cyclo[CCCH2CH2CCCH2CH]* + H*", "values": "as above"}, {"step": "cyclo[CCCH2CH2CCCH2CH]* → CCH2CH2CCCH2CHC*", "values": "as above"}, {"step": "CCH2CH2CCCH2CHC* → CCH2CH2CCCHCHC* + H*", "values": "as above"}, {"step": "CCH2CH2CCCHCHC* → CCH2CH2C* + CCHCHC*", "values": "as above"}, {"step": "Ir(MeCp)* → Ir(cyclo[C(CH2)CHCHCHCH])* + H*", "rev-vdW-DF2": [0.12, 0.96, 3.4, 4.9, 6.0], "r²SCAN+rVV10": [0.01, 1.03, 2.7, 4.4, 5.5], "optB88-vdW": [0.18, 0.98, 3.2, 4.8, 5.9], "RPBE": [0.49, 1.1, 1.9, 3.7, 5.0], "bonds_at_the_saddle": "C–H 1.94 Å", "log10_prefactor": 13.4}, {"step": "Ir(cyclo[C(CH2)CHCHCHCH])* → Ir* + cyclo[C(CH2)CHCHCHCH]*", "rev-vdW-DF2": [0.07, 1.01, 1.9, 3.5, 4.7], "r²SCAN+rVV10": [0.05, 1.06, 1.4, 3.1, 4.4], "optB88-vdW": [0.14, 1.14, 0.5, 2.4, 3.8], "RPBE": [0.63, 1.66, -5.0, -2.1, -0.1], "bonds_at_the_saddle": "Ir–C 2.20 Å", "log10_prefactor": 12.5}, {"step": "cyclo[C(CH2)CHCHCHCH]* → cyclo[C(CH)CHCHCHCH]* + H*", "values": "as above"}, {"step": "cyclo[C(CH)CHCHCHCH]* → cyclo[C(C)CHCHCHCH]* + H*", "values": "as above"}, {"step": "cyclo[C(C)CHCHCHCH]* → cyclo[C(C)CCHCHCH]* + H*", "values": "as above"}, {"step": "cyclo[C(C)CCHCHCH]* → CCHCHCHCC*", "values": "as above"}, {"step": "CCHCHCHCC* → CCHCHCHC* + C*", "values": "as above"}, {"step": "CCH2CH2C* → CCH2CHC* + H*", "values": "as above"}, {"step": "CCH2CHC* → CCHCHC* + H*", "values": "as above"}, {"step": "C* + H* → CH*", "times": "1/2", "rev-vdW-DF2": [-0.47, 0.63, 6.5, 7.6, 8.4], "r²SCAN+rVV10": [-0.37, 0.68, 6.0, 7.2, 8.1], "optB88-vdW": [-0.5, 0.66, 6.2, 7.3, 8.2], "RPBE": [-0.54, 0.62, 6.6, 7.7, 8.5], "bonds_at_the_saddle": "C–H 1.53 Å", "log10_prefactor": 13.2}, {"step": "CH* + C* → CHC*", "times": "1/4", "rev-vdW-DF2": [0.72, 1.44, -2.3, 0.4, 2.3], "r²SCAN+rVV10": [0.79, 1.53, -3.2, -0.4, 1.6], "optB88-vdW": [0.68, 1.41, -2.0, 0.6, 2.5], "RPBE": [0.65, 1.41, -2.0, 0.7, 2.5], "bonds_at_the_saddle": "C–C 2.29 Å", "log10_prefactor": 13.0}, {"step": "CHC* + CH* → CHCHC*", "times": "1/4", "rev-vdW-DF2": [0.0, 1.27, -0.5, 1.8, 3.4], "r²SCAN+rVV10": [0.08, 1.4, -1.9, 0.7, 2.5], "optB88-vdW": [-0.05, 1.25, -0.3, 2.0, 3.6], "RPBE": [-0.01, 1.27, -0.6, 1.8, 3.4], "bonds_at_the_saddle": "C–C 2.00 Å", "log10_prefactor": 13.0}, {"step": "CHCHC* + C* → CCHCHC*", "times": "1/4", "rev-vdW-DF2": [-0.53, 1.12, 1.2, 3.2, 4.7], "r²SCAN+rVV10": [-0.42, 1.27, -0.4, 1.9, 3.6], "optB88-vdW": [-0.54, 1.12, 1.2, 3.3, 4.7], "RPBE": [-0.57, 1.12, 1.2, 3.3, 4.7], "bonds_at_the_saddle": "C–C 2.13 Å", "log10_prefactor": 13.1}, {"step": "2 H* → H2*", "times": "23/4", "rev-vdW-DF2": [0.96, 1.01, 4.0, 6.0, 7.3], "r²SCAN+rVV10": [1.18, 1.19, 2.2, 4.4, 6.0], "optB88-vdW": [0.88, 0.95, 4.7, 6.5, 7.8], "RPBE": [0.77, 0.93, 4.9, 6.7, 7.9], "bonds_at_the_saddle": "H–H 0.76 Å", "log10_prefactor": 14.9}, {"step": "H2* → H2(g)", "times": "23/4", "rev-vdW-DF2": [0.05, 0.05, 11.1, 11.0, 11.0], "r²SCAN+rVV10": [0.06, 0.06, 11.0, 10.9, 10.9], "optB88-vdW": [0.06, 0.06, 11.0, 10.9, 10.9], "RPBE": [-0.02, 0.0, 11.8, 11.6, 11.5], "log10_prefactor": 11.4}, {"step": "Ir* → Ir(s)", "reaction_energy_eV": {"rev-vdW-DF2": -1.83, "r²SCAN+rVV10": -1.93, "optB88-vdW": -1.73, "RPBE": -1.72}}]}, "by_thermodynamics": {"about": "Each reactant's most favourable overall reaction by itself or with the film, whatever its rate, among the calculated solids and this network's gases, by rev-vdW-DF2's free energy at 300 °C.", "Ir(MeCp)(cod)": {"reaction": "Ir(MeCp)(cod)(g) → Ir(s) + 37/4 C(s) + 19/4 CH4(g)", "electronic energy, and free energy at 200, 300 and 400 °C with each gas at 1 bar, in eV": {"rev-vdW-DF2": [-5.68, -8.34, -8.84, -9.31], "r²SCAN+rVV10": [-5.86, -8.53, -9.02, -9.5], "optB88-vdW": [-5.87, -8.53, -9.03, -9.5], "RPBE": [-5.0, -7.67, -8.16, -8.64]}, "agreement": "The functionals agree on the sign at 300 °C, where they differ by up to 0.87 eV, or 10% of its mean size."}, "O2": {"reaction": "Ir(s) + O2(g) → IrO2(s)", "electronic energy, and free energy at 200, 300 and 400 °C with each gas at 1 bar, in eV": {"rev-vdW-DF2": [-2.81, -1.81, -1.61, -1.41], "r²SCAN+rVV10": [-2.98, -1.98, -1.78, -1.58], "optB88-vdW": [-3.06, -2.06, -1.87, -1.67], "RPBE": [-1.8, -0.8, -0.61, -0.41]}, "agreement": "The functionals agree on the sign at 300 °C, where they differ by up to 1.26 eV, or 86% of its mean size."}, "NH3": {"reaction": "NH3(g) → 3/2 H2(g) + 1/2 N2(g)", "electronic energy, and free energy at 200, 300 and 400 °C with each gas at 1 bar, in eV": {"rev-vdW-DF2": [0.84, -0.01, -0.12, -0.24], "r²SCAN+rVV10": [0.99, 0.14, 0.03, -0.09], "optB88-vdW": [0.77, -0.08, -0.19], "RPBE": [0.8, -0.05, -0.16, -0.28]}}}, "decomposition_in_the_gas": {"method": "Single points in Gaussian bases in our DFT code, on PBE0-D3(BJ) structures, for the single steps that a search with the learned potential OrbMol-v2 found likeliest. Saddles have transition-state theory's rates, and bonds that break without one a ceiling, from rejoining at every collision. The rates are for 10 Pa of the vapour in 100 Pa of N2, and are forward ones alone, so less is lost where the products rejoin. Surfaces, chains and routes of several steps aren't counted, and can be far faster. Against 5 measured rates of silanes' and aluminium alkyls' eliminations at high pressure, the rates were off by a mean factor of 18.1 in ωB97M-V, 19.8 in PBE0-D3(BJ) and 86.0 in r²SCAN-D4. As free-energy barriers, in ωB97M-V, 8 differences between them of over 0.2 eV (0.68 on average) were 29% off, and 100% had the right sign. So ωB97M-V missed our pass mark (tenfold, with differences under 50% off and 85% right in sign). No transition metal's rate was checked, nor the slowing at low pressure. These rates aren't in the simulation.", "Ir(MeCp)(cod)": {"fastest_at_400_°C": "Ir(MeCp)(cod) → Ir(cyclo[CH2CH2CHCHCH2CHCHCH])(MeCp) + H", "doubts": ["A cyclic diene can pass its hydrogens to the metal and on to another ligand, or lose them as H2, in several steps, which the total lacks."], "log10 of a ceiling on the calculated channels' forward rate per second at 200, 300 and 400 °C": {"ωB97M-V": [-23.8, -17.2, -12.4], "PBE0-D3(BJ)": [-21.4, -15.3, -10.9], "r²SCAN-D4": [-20.0, -14.2, -10.0], "ωB97M(2)": [-23.6, -16.8, -12.2]}}, "O2": {"fastest_at_400_°C": "O2 → 2 O", "log10 of a ceiling on the calculated channels' forward rate per second at 200, 300 and 400 °C": {"ωB97M-V": [-48.3, -38.7, -32.0], "PBE0-D3(BJ)": [-49.1, -39.4, -32.5], "r²SCAN-D4": [-51.4, -41.2, -34.1], "ωB97M(2)": [-47.9, -38.4, -31.7], "CCSD(T)": [-45.8, -36.6, -30.2]}}, "NH3": {"fastest_at_400_°C": "NH3 → NH2 + H", "log10 of a ceiling on the calculated channels' forward rate per second at 200, 300 and 400 °C": {"ωB97M-V": [-38.2, -29.6, -23.6], "PBE0-D3(BJ)": [-36.8, -28.6, -22.7], "r²SCAN-D4": [-36.3, -28.1, -22.3], "ωB97M(2)": [-38.4, -29.8, -23.8], "CCSD(T)": [-37.9, -29.4, -23.5]}}}}, "simulated_growth": {"about": "Simulated every 25 °C. Growth is the metal's atoms a nm² in the last cycle, and counts from 0.15. It's unlimited, as in chemical vapour deposition, if it's over 30 or if a dose of the precursor by itself still deposits over a quarter as much after 200 to 1,900 s of it, on the shared steps, which lack any traps or routes that this cycle's add. That deposit may then still be changing, by tenfold or more. What one reactant deposits otherwise is named at about that share, and etching is a net loss of the metal. Such rates assume an endless supply of gas. Self-limited growth needn't be saturated, since the cycle may clear the residues that stop a reactant by itself. A window is where growth is self-limited, the metal's share of the deposit is within 9 at.% of the film's, the precursor doesn't go on depositing with its residues, and no foreign solid is named. One is named only if it's favoured at the end of every dose (in unlimited growth, of the precursor's), among the elements and the incomplete set of compounds, nearly all binary, that were calculated. The face also has to hold over one atom a nm² of each of its foreign elements, even if only in whole ligands, so a solid may be favoured within a window too. Of several, the one that gains most for each of its atoms is named, though another may be more stable. Where the cycles swing, and no solid passes that test in all of them, one that passes it in over half of them is named. Wherever growth passed those tests as self-limited, up to five cycles were also run with the precursor's dose 100 times as long, and likewise with that of any co-reactant with Al or Zn. The precursor's part of a deposit is its metal, and that co-reactant's is all the rest. Unless that part was then under 4.5 atoms a nm², or under 7.5 times the usual growth, whole runs followed with the dose 10 and 100 times as long, and one that swings gives its mean. A rise from one length to the next is steep if each usual dose's length adds over 0.15 atoms a nm², and over a quarter of the usual growth. Growth doesn't count as self-limited where that part passes 45 atoms a nm² (80 for the precursor on a metal, with a co-reactant of Si or B, or with one of Al or Zn where the precursor alone deposits under 0.15) with or after a steep rise, even if it then levels off. Where the hundredfold dose gave under 45, but over 13.5 and over 22.5 times the usual growth, a dose 1,000 times as long was run too, which counts only if its own rise is steep. All those runs start from the clean face, which a longer dose can poison sooner, so a rise can be missed. The amounts are given up to 400 °C, and not for the further runs. All four functionals put every checked deposition from a halide, a carbonyl or RuO4 too far uphill, by about half of its enthalpy's mean size, so a lack of growth, or etching, may be false even where they agree.", "doubt": "The precursor's carbon has no sink in the model's main runs, so any that stays shuts the face, and limits the growth by assumption. A lack of deposition by the precursor alone, or a window's upper end, is therefore no sign that it's stable. In the other limit, if its carbon can also become graphite with no barrier, which may be too easy, the precursor alone first goes on depositing at 400 °C in rev-vdW-DF2. Only bare C atoms and chains become graphite, so any other fragments can jam the face, and delay that by over 100 K. IrO2 or IrO3 leaves as fast as its vapour pressure in the model allows at 325 to 650 °C in rev-vdW-DF2; 500 to 650 °C in r²SCAN+rVV10; 325 to 650 °C in optB88-vdW. That rate is an upper bound, and the pressure can be several powers of ten off, so any etching, onset or end of growth there is unsure. Up to 400 °C the film is etched as IrO3 in only some functionals (375 to 400 °C in rev-vdW-DF2; 400 °C in optB88-vdW; 50 to 400 °C in RPBE), so that may be their error. At 50 °C that gas's vapour pressure is about 1e-21 Pa in rev-vdW-DF2, 1e-30 Pa in r²SCAN+rVV10, 1e-22 Pa in optB88-vdW and 1e2 Pa in RPBE. Whether rev-vdW-DF2 has a window rests on which adsorbates are assumed to crowd each other.", "rev-vdW-DF2": {"outcomes": {"50 to 225 °C": "no growth of Ir, with solid C favoured", "250 to 275 °C": "no growth of Ir", "300 to 350 °C": "self-limited growth", "375 to 650 °C": "etching"}, "°C": [100, 150, 200, 250, 300, 350, 400], "Ir in a cycle": [0, 0, 0, 0.022, 0.6, 0.76, -5.6], "Ir from the precursor alone, with no sink for its carbon": [0, 0, 0, 0.013, 0, 0, 0], "Ir from the precursor alone, if its residues can form solids, and its carbon graphite, with no barrier": [0, 0, 0, 0.013, 0, 0, 0.7], "C left in broken ligands by its first dose": [12, 12, 12, 12, 15, 18, 18], "at_275_°C_where_the_cycles_give_no_growth": {"left_on_each_nm2": {"N*": 5.8, "CCHCHC*": 3.2, "Ir(cyclo[CCH2CH2CHCHCH2CH2CH])(MeCp)*": 0.24, "C*": 0.11}, "most_limiting_step": "CCHCHC* → CHCHC* + C*, in the dose and purge of O2. Its barrier on the bare face is 1.65 eV. Made ten times faster both ways, it raises the growth a few cycles later from 0.13 to 0.37, the most of 72 tried that pile up no residue. Over the last 20 of 200 more cycles the mean growth is 0.37 with that haste, and 0.13 without."}}, "r²SCAN+rVV10": {"outcomes": {"50 to 275 °C": "no growth of Ir, with solid C favoured", "300 °C": "self-limited growth, with solid C favoured", "325 to 550 °C": "self-limited growth", "575 to 650 °C": "etching"}, "°C": [100, 150, 200, 250, 300, 350, 400], "Ir in a cycle": [0, 0, 0, 0.0077, 0.17, 1.3, 1.3], "Ir from the precursor alone, with no sink for its carbon": [0, 0, 0, 0, 0, 0, 0], "Ir from the precursor alone, if its residues can form solids, and its carbon graphite, with no barrier": [0, 0, 0, 0.005, 0, 0, 0.67], "C left in broken ligands by its first dose": [12, 12, 12, 12, 13, 18, 18], "at_275_°C_where_the_cycles_give_no_growth": {"left_on_each_nm2": {"N*": 6.6, "CCHCHC*": 4.3}, "most_limiting_step": "None was confirmed. Making Ir(cyclo[CCH2CH2CHCHCH2CH2CH])* → Ir* + cyclo[CCH2CH2CHCHCH2CH2CH]* ten times faster both ways raises the growth a few cycles later from 6e-05 to 0.0002, the most of 3 tried that pile up no residue, but that gain fades. Over the last 20 of 200 more cycles the mean growth is 2.3e-05 with that haste, and 2.4e-05 without. No other step was followed so long."}}, "optB88-vdW": {"outcomes": {"50 to 150 °C": "no growth of Ir, with solid C favoured", "175 to 225 °C": "no growth of Ir, with solid IrO2 favoured", "250 °C": "no growth of Ir", "275 °C": "no growth of Ir, with solid C favoured", "300 to 375 °C": "self-limited growth", "400 to 650 °C": "etching"}, "°C": [100, 150, 200, 250, 300, 350, 400], "Ir in a cycle": [0, 0, 0.0057, 0.03, 0.75, 1.3, -0.66], "Ir from the precursor alone, with no sink for its carbon": [0, 0, 0, 0.015, 0, 0, 0], "Ir from the precursor alone, if its residues can form solids, and its carbon graphite, with no barrier": [0, 0, 0, 0.017, 0, 0, 0], "C left in broken ligands by its first dose": [12, 12, 12, 13, 19, 20, 20], "at_275_°C_where_the_cycles_give_no_growth": {"left_on_each_nm2": {"N*": 5.6, "CCHCHC*": 3.6, "C*": 0.13, "CN*": 0.064}, "most_limiting_step": "CCHCHC* → CHCHC* + C*, in the dose and purge of O2. Its barrier on the bare face is 1.65 eV. Made ten times faster both ways, it raises the growth a few cycles later from 0.14 to 0.62, the most of 75 tried that pile up no residue. Over the last 20 of 200 more cycles the mean growth is 0.63 with that haste, and 0.14 without."}}, "RPBE": {"outcomes": {"50 to 650 °C": "etching"}, "°C": [100, 150, 200, 250, 300, 350, 400], "Ir in a cycle": [-39, -190, -310, -1100, -4100, -12000, -41000], "Ir from the precursor alone, with no sink for its carbon": [0, 0, 0, 0, 0, 0, 0], "Ir from the precursor alone, if its residues can form solids, and its carbon graphite, with no barrier": [0, 0, 0, 0, 0, 0, 0], "still_changing_in_the_last_cycle": "150 to 200 °C", "C left in broken ligands by its first dose": [0, 0, 0, 0, 0, 0, 0]}, "rev-vdW-DF2, if every adsorbate crowds every other": {"50 to 150 °C": "no growth of Ir, with solid C favoured", "175 to 200 °C": "no growth of Ir, with solid IrO2 favoured", "225 °C": "no growth of Ir", "250 to 325 °C": "no growth of Ir, with solid C favoured", "350 to 375 °C": "etching, with solid C favoured", "400 to 425 °C": "etching", "450 to 475 °C": "etching, with solid C favoured", "500 to 650 °C": "etching"}}, "one_simulated_cycle": {"about": "Cycle 5 of rev-vdW-DF2's simulation at 325 °C, on each nm². Only the largest amounts are given.", "doses": [{"dose": "Ir(MeCp)(cod)", "gases_given_off_less_taken_up": {"H2(g)": 6.7, "Ir(MeCp)(cod)(g)": -1.4, "N2(g)": 0.09, "HCN(g)": 0.047, "cyclo[C(CH2)CHCHCHCH](g)": 0.0077}, "left_after_its_purge": {"N*": 5.3, "CCHCHC*": 1.8, "CCHCHCHC*": 1.2, "CHCCHC*": 0.24, "Ir(cyclo[CCH2CH2CHCHCH2CH2CH])(MeCp)*": 0.18, "CCH2CH2CCCHCHC*": 0.14}}, {"dose": "O2", "gases_given_off_less_taken_up": {"O2(g)": -26, "CO2(g)": 18, "H2O(g)": 6.2, "NO(g)": 2.0, "N2(g)": 1.4, "IrO3(g)": 0.11, "H2(g)": 0.065}, "left_after_its_purge": {"O*": 7.8, "CN*": 0.52}}, {"dose": "NH3", "gases_given_off_less_taken_up": {"NH3(g)": -8.4, "H2O(g)": 7.8, "H2(g)": 4.5, "N2(g)": 1.4, "HCN(g)": 0.67}, "left_after_its_purge": {"N*": 5.5}}]}, "simulated_window_up_to_400_°C": {"rev-vdW-DF2": "300 to 350 °C", "r²SCAN+rVV10": "325 to 400 °C", "optB88-vdW": "300 to 375 °C", "RPBE": "none", "agreement": "The functionals disagree on whether there is one.", "rev-vdW-DF2, if every adsorbate crowds every other": "none", "rev-vdW-DF2, if the steps whose tops weren't found have no barrier": "300 to 350 °C", "what the precursor's own deposition leaves of each window if its carbon can also become graphite with no barrier": {"rev-vdW-DF2": "300 to 350 °C", "r²SCAN+rVV10": "325 to 375 °C", "optB88-vdW": "300 to 375 °C"}, "caveat": "Within rev-vdW-DF2's window, a long dose of the precursor by itself favours solid C. It might go on decomposing on that solid, which the model can't show, so a real window may end far lower.", "solids_within_a_cycle": "At 325 °C rev-vdW-DF2 favours solid C after Ir(MeCp)(cod), by 0.84 eV an atom; and IrO2 after O2, by 0.40 eV an atom. The model keeps such atoms on top, for another dose to remove, so a real film may be less pure, or that solid.", "self-limited growth, without the window's other conditions": {"rev-vdW-DF2": "300 to 350 °C", "r²SCAN+rVV10": "300 to 400 °C", "optB88-vdW": "300 to 375 °C", "RPBE": "none"}}}